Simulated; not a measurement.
{"formula": "La2Au6In", "space_group": "P-3m1", "property": "Bader charges", "method": {"name": "r²SCAN, with Bader's analysis of the density", "program": "our DFT code", "known_error": "In our tests on over 100 crystals, our DFT code's and VASP's mean charges of an element differed by 0.01 e in the median, and by about 0.3 e at most, in perchlorates, where our DFT code's match a calculation with all the electrons."}, "notes": ["A Bader charge is not an oxidation state: in a salt it's usually smaller, and in an alloy it also counts how the atoms share the space.", "Our own script averages the atoms' charges, and gives any maximum of the density on a bond between two like atoms of a non-metal or metalloid to those atoms.", "Electrons between the atoms, as in an electride, count as an atom's unless the density has a maximum there.", "The values leave out spin–orbit coupling."], "values": {"mean_charges_e": {"La": 1.72, "Au": -0.68, "In": 0.61}, "mean_basin_volumes_Å3": {"La": 21.4, "Au": 23.8, "In": 18.3}}, "structure": {"cell": {"a": 6.467, "c": 5.629}, "sites": [["La", "2d", "1/3", "2/3", 0.1689], ["Au", "6i", 0.186, 0.814, 0.6756], ["In", "1a", 0, 0, 0]], "relaxed_in": "r²SCAN", "starting_structure": "a calculated one from the Alexandria database"}, "ground_state": {"method": "r²SCAN", "program": "our DFT code", "energy_above_hull_meV_per_atom": 42, "magnetic_order": "none"}, "run_times": {"this_property": ["Our DFT code, r²SCAN single point with Bader charges (9 atoms, 576 k-points): 36 s on 4 vCPUs (AMD EPYC)."]}}